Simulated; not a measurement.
{"formula": "K2PaI2Br4", "space_group": "C2/m", "property": "magnetic ground state among collinear orders", "method": {"name": "r²SCAN+rVV10", "program": "dft", "known_error": "On compounds of Ce, Yb and the actinides in our tests, it told rightly whether a magnet has a net moment or is an antiferromagnet in 29 of 41, and gave moments to 30 of 43 that have no magnetic order. Its competing phases and elements may have used any of our builds. Put on one zero, their energies agreed within 0.13 meV per atom in nine of ten, but about one magnetic run in fifty ended in another state."}, "notes": ["The moments are spins alone, and a site's is that within a sphere whose radius is about 0.4 of its atom's shortest bond.", "The values with spin–orbit coupling rest on a further run, with no atom moved and the spins started along c. All the others leave it out.", "Few compounds of Pa have been made, so a missing competing phase is likelier than usual.", "A partly filled 5f shell has several states in r²SCAN, and a calculation can end in one that is up to 0.1 eV per atom above the lowest, with another gap and another ranking of the magnetic orders.", "The moments on protactinium are the spins alone, without the orbital moment, which opposes the spin and is usually as large or larger. The real moments on protactinium, and their order, may be quite different, or they may vanish.", "r²SCAN puts the filled 5f levels of protactinium too high and the empty ones too low, so the real gap may be much wider than r²SCAN's, as it was by 1.5 to 2 eV in our tests of three dioxides.", "With spin–orbit coupling a gap in r²SCAN+rVV10 is usually too narrow, so it needn't be nearer the real one than the gap without."], "caution": "Some of these results are doubtful; see the notes after them.", "structure": {"cell": {"a": 13.881, "b": 7.673, "c": 7.833, "beta": 124.64}, "sites": [["K", "4i", 0.245, 0, 0.7919], ["Pa", "2a", 0, 0, 0], ["I", "4i", 0.2572, 0, 0.3574], ["Br", "8j", 0.0503, 0.253, 0.8047]], "relaxed_in": "r²SCAN+rVV10", "starting_structure": "a calculated one from the Alexandria database"}, "values": {"magnetic_order": "ferromagnetic", "kind_of_order_is_decided_in_this_method": false, "net_moment_μB_per_formula_unit": 1.0, "magnetisation_T": 0.034, "site_moments_μB": {"Pa": 0.97}, "with_spin_orbit": {"sizes_of_spin_moments_μB": {"Pa": 0.9}, "net_spin_moment_μB_per_formula_unit": 0.94}, "without_it_on_the_same_k_points": {"sizes_of_spin_moments_μB": {"Pa": 0.97}, "net_spin_moment_μB_per_formula_unit": 1.0}, "list_of_orders": [{"order": "spins opposed in none of the Pa–Pa pairs at 7.67 Å, none at 7.83 Å and all at 7.90 Å", "energy_meV_per_magnetic_atom": -0.2}, {"order": "spins opposed in all of the Pa–Pa pairs at 7.67 Å, all at 7.83 Å and half at 7.90 Å", "energy_meV_per_magnetic_atom": -0.2}, {"order": "spins opposed in all of the Pa–Pa pairs at 7.67 Å, none at 7.83 Å and half at 7.90 Å", "energy_meV_per_magnetic_atom": -0.2}, {"order": "spins opposed in none of the Pa–Pa pairs at 7.67 Å, all at 7.83 Å and none at 7.90 Å", "energy_meV_per_magnetic_atom": -0.1}, {"order": "parallel spins", "energy_meV_per_magnetic_atom": 0}]}, "ground_state": {"method": "r²SCAN+rVV10", "program": "dft", "energy_above_hull_meV_per_atom": 18}, "notes_on_the_results": {"notes": ["By their coarse meshes of k-points, the list's energies can be several meV off.", "The magnetic order is undecided, since the lowest states are too close to rank with confidence. One of them has opposed spins and no net moment, and the values are for another. The spins lie 7.7 Å or more apart and hardly couple, so they would be paramagnetic at all but the lowest temperatures.", "No state is clearly lower than this one, of those found from seven collinear starts. The list's distances and energies, per Pa, are from rougher runs with fewer k-points, on the structure relaxed from parallel spins. With the full k-points, and relaxed only where that promised a gain, the best other state lies 0.2 meV per Pa lower. That is so slight that parallel spins are shown by convention. The gap depends on the order: in r²SCAN+rVV10 and on the same k-points, another state, with opposed spins and no net moment, has a gap that is 0.06 eV wider. The list leaves out further states, from −0.1 up."]}}